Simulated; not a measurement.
{"formula": "NaAu(CN3S2)2·3H2O", "space_group": "P-1", "property": "surface energy and band edges", "of": {"face": "(0 1 0)", "termination": "N, with N at 0.35 Å and NH at 0.46 Å beneath it as cut"}, "method": {"name": "r²SCAN+rVV10 on a slab, with HSE06 for the band edges that are marked so", "program": "dft", "known_error": "In our tests on ten faces, ionisation energies were on average 0.4 eV off in HSE06 and 0.8 in r²SCAN, and up to 1.1 and 1.7 too low (MgO), and seven faces' affinities 0.3 and 0.4 eV off on average, and up to 0.9 and 1.2; the surface energy is untested."}, "notes": ["Layers, chains or molecules can stay where the learned potential left them, with forces under the limit, so the outer atoms' moves are unsure.", "The cut breaks only hydrogen bonds, 3.9 H···N (2.10 Å) per nm², for the two new faces together.", "The slab is bare and stoichiometric. A learned potential (PET-OMat) chose its cut and starting positions, from which r²SCAN+rVV10 relaxed it, with its middle held. A reconstruction may have been missed.", "The values leave out spin–orbit coupling.", "The remaining notes are on the crystal's structure and ground state.", "In our tests on compounds of Rh, Ir, Pd, Pt or Au with oxygen or a halogen, the gap in r²SCAN+rVV10 was typically 30 to 50% narrower than HSE06's, which may itself be too wide."], "structure": {"cell": {"a": 3.647, "b": 12.289, "c": 13.911, "alpha": 101.39, "beta": 92.59, "gamma": 98.99}, "sites": [["Na", "2i", 0.2148, 0.2835, 0.3777], ["Au", "2i", 0.184, 0.3887, 0.9683], ["C", "2i", 0.0442, 0.7319, 0.2565], ["C", "2i", 0.2518, 0.2395, 0.1262], ["O", "2i", 0.2186, 0.5914, 0.6453], ["O", "2i", 0.338, 0.3796, 0.5461], ["O", "2i", 0.3411, 0.8377, 0.5923], ["N", "2i", 0.1168, 0.7541, 0.3546], ["N", "2i", 0.2641, 0.1956, 0.2065], ["N", "2i", 0.3124, 0.8568, 0.3885], ["N", "2i", 0.3548, 0.0927, 0.1863], ["N", "2i", 0.3989, 0.9169, 0.3253], ["N", "2i", 0.4113, 0.0535, 0.0972], ["H", "2i", 0.1802, 0.328, 0.5798], ["H", "2i", 0.2554, 0.5183, 0.6075], ["H", "2i", 0.2126, 0.5811, 0.7125], ["H", "2i", 0.353, 0.8598, 0.5289], ["H", "2i", 0.4093, 0.9087, 0.6396], ["H", "2i", 0.4118, 0.6221, 0.429], ["S", "2i", 0.1504, 0.3713, 0.1296], ["S", "2i", 0.2131, 0.3923, 0.804], ["S", "2i", 0.2303, 0.846, 0.2108], ["S", "2i", 0.3523, 0.1475, 0.026]], "relaxed_in": "r²SCAN+rVV10", "starting_structure": "a measured one from the Crystallography Open Database", "slab": {"atoms": 92, "thickness_A": 23.7, "surface_cell": {"a": 3.65, "b": 13.91, "gamma": 87.4}}}, "values": {"surface_energy_J_per_m2": 0.16, "ionisation_energy_eV": 6.19, "electron_affinity_eV": 4.09, "ionisation_energy_hse06_eV": 6.53, "electron_affinity_hse06_eV": 3.71, "gap_at_face_eV": 2.1, "tensile_surface_stress_averaged_over_directions_N_per_m": 0.0, "outer_atoms_move_out_from_slab_middle_A": {"N": 0.08}}, "ground_state": {"method": "r²SCAN+rVV10", "program": "dft", "energy_above_hull_meV_per_atom": 243, "magnetic_order": "none"}, "notes_on_the_results": {"notes": ["Another cut of this face gives 0.23 J/m²."]}, "run_times": {"this_property": ["The learned potential PET-OMat, first guess at the structure, which DFT may not use (46 atoms): 14 s on 4 vCPUs (Intel Xeon).", "The learned potential PET-OMat, screening and relaxations of candidate slabs, 4 runs: from 3.5 min (at most 128 atoms, 1 face) to 23 min (at most 200 atoms, 7 faces) on 16 vCPUs, summing to 43 min.", "r²SCAN+rVV10 relaxation in a fixed cell, 9 runs (cell with vacuum): from 53 s (46 atoms, 10 k-points, 7 steps) to 5.2 min (138 atoms, 4 k-points, 10 steps) on 16 vCPUs, summing to 19 min.", "r²SCAN+rVV10 single point, 16 runs: from 7 s (46 atoms, 28 k-points) to 2.0 min (230 atoms, 4 k-points, cell with vacuum) on 16 vCPUs, summing to 9.7 min.", "r²SCAN+rVV10 single point with band energies, 5 runs: from 17 s (46 atoms, 20 k-points, bands at 1 k-point) to 5.7 min (230 atoms, 4 k-points, bands at 14 k-points, cell with vacuum) on 16 vCPUs, summing to 9.0 min.", "HSE06 single point with band energies (46 atoms, 20 k-points, bands at 2 k-points): 71 s on 32 vCPUs (Intel Xeon).", "HSE06 single point, 4 runs (cell with vacuum): from 47 s (138 atoms, 1 k-point) to 65 s (46 atoms, 4 k-points) on 16 vCPUs, summing to 3.6 min.", "Together these used 23 vCPU-hours.", "These runs were for 5 cuts of its faces together."]}}